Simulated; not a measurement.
{"material": "HfO2 with Sm on 12.5% of the cation sites and compensating vacancies on 3.12% of the O sites, stress-free", "series": ["HfO2 with 4 X on cation sites and 2 anion vacancies, in a cell of 32 formula units, stress-free: the element X changes", "HfO2 with 2n Sm on cation sites and n anion vacancies, in a cell of 32 formula units, stress-free: the number n changes", "Fluorite oxides with 4 Sm on cation sites and 2 anion vacancies, in a cell of 32 formula units, stress-free: the host changes"], "method": "Plane-wave PAW DFT in our DFT code, with static nuclei, in a neutral periodic cell of 32 formula units, Hf28Sm4O62. Structures were searched with the learned potential PET-MAD, which also proposed the steps, and relaxed on r²SCAN+rVV10's forces at the k-point (¼, ¼, ¼). Values in r²SCAN, PBEsol and LDA are each relaxed again in that functional, on its own lattice, and HSE06's are single points on the r²SCAN+rVV10 structures. Energies, gaps and charges are taken on four k-points that include Γ, after a search for lower electronic states, which also tries spin in the main method, and in the others if the gap is narrow. A gap is between the last filled and the first empty level there, a defect's included. The smooth cutoff is centred at 570 eV, or 510 eV in HSE06. The cell's edges are free and its angles held, but for the monoclinic phase's own. The polar phase's long axis is a, its polar and spacer layers alternate along b, and its polar axis is c. Space groups are those of the pure oxides. Each phase was tested for a plateau by relaxing its atoms further, towards 0.001 eV/Å, and then its cell if they moved, and any fall of over 0.5 meV per formula unit was kept. The cations are in one fixed quasi-random arrangement. The 4f shell of Sm is held in the core. Coordinations are Hoppe's effective ones, with their weighted bond lengths. PET-MAD tried each compensating vacancy or guest anion on each site in turn, separately in each stress-free phase. With several such vacancies that reaches only a few of their arrangements, so a phase's lowest one may lie several to tens of meV per formula unit under the one that is given. The search for the tetragonal phase leans against forms in which Hf and Zr lose their eighth bond, and of two searches for a sevenfold phase, one that keeps it whole is preferred to one that half collapses. Two cells' levels are lined up by the mean electrostatic potential at their O atoms. There is no vibrational, surface or interface energy.", "known_errors": ["The checks against measurements give mean differences, for r²SCAN+rVV10 unless another method is named. Our marks were set beforehand. A value's is in brackets, and changes between compositions or stresses have to be within 50% of their size, with 80% going the right way.", "The polar phase's lattice constants, against measured ones of HfO2 with Ce, Y or Zr and of ZrO2: 0.6% off on 16 values (mark 1%). This met our marks.", "The HSE06 gap, against a film of Hf0.5Zr0.5O2: 6% too high on 1 value (mark 10%). This met our marks.", "The tetragonal phase's energy over the monoclinic's at 0 K, against the heats of that change in hot HfO2 and ZrO2: 28% too high on 2 values (mark 30%); the change is 98% off. This missed our marks.", "Whether the dopants with which one lab found a high remanent polarisation (Y, La, Sr, Ba, Nd, Sm and Er) favour polar over monoclinic HfO2, at 6.25%, more than those with a low one (Al, Ga, In, Mg, Co and Ni): 42 of 42 pairs go the right way. This met our marks. The order within either group wasn't tested.", "Which way HfO2's phases move with more Y, Sr, Ba, Mg or Ce, against experiment: 5 of 6 go the right way. This met our marks. The wrong one is Mg's.", "Other dopants weren't checked, nor the effects of vacancies or strain.", "VASP's r²SCAN+rVV10 differs by 6% on 23 energies (of 36 meV per formula unit on average).", "In undoped crystals, on 33 energies (of 47 meV per formula unit on average), the differences from the RPA are 6% for r²SCAN+rVV10, 33% for r²SCAN, 13% for PBEsol, 35% for LDA and 50% for HSE06.", "A doped cell's stress-free phases are searched twice, the second time harder. So a lower form may remain.", "Another quasi-random arrangement of the dopants changed 84 energies between phases by 24% on average, and 28 meV per formula unit at most."], "doubts": ["Some of these results are doubtful; see the notes after them."], "energy_over_the_polar_phase_meV_per_formula_unit": {"monoclinic (P2₁/c)": {"r²SCAN+rVV10": -14.0, "r²SCAN": -29.0, "PBEsol": -28.0, "LDA": -15.8, "HSE06": -37.2, "methods_agree_on_the_sign": "yes"}, "antipolar orthorhombic (Pbca)": {"r²SCAN+rVV10": -5.6, "r²SCAN": -2.2, "PBEsol": -0.9, "LDA": -2.7, "HSE06": 1.6, "methods_agree_on_the_sign": "too close to tell"}, "tetragonal (P4₂/nmc)": {"r²SCAN+rVV10": -16.5, "r²SCAN": -9.8, "PBEsol": -15.6, "LDA": -27.9, "HSE06": -13.2, "methods_agree_on_the_sign": "yes"}}, "lowest_of_these": {"r²SCAN+rVV10": "tetragonal", "r²SCAN": "monoclinic", "PBEsol": "monoclinic", "LDA": "tetragonal", "HSE06": "monoclinic"}, "r²SCAN+rVV10_over_the_polar_phase_in_two_other_quasi_random_arrangements_searched_once_meV_per_formula_unit": [{"monoclinic": -5.7, "antipolar": -29.0, "tetragonal": -29.4}, {"monoclinic": -16.7, "antipolar": -11.3, "tetragonal": -49.9}], "changes": {"from": "HfO2, stress-free", "the monoclinic (P2₁/c) phase's energy over the polar phase's, in meV per formula unit": {"r²SCAN+rVV10": 30.2, "r²SCAN": 32.7, "PBEsol": 32.8, "LDA": 33.8, "HSE06": 32.1, "methods_agree_on_the_sign": "yes"}, "the antipolar orthorhombic (Pbca) phase's energy over the polar phase's, in meV per formula unit": {"r²SCAN+rVV10": 14.2, "r²SCAN": 13.8, "PBEsol": 15.8, "LDA": 15.9, "HSE06": 15.0, "methods_agree_on_the_sign": "yes"}, "the tetragonal (P4₂/nmc) phase's energy over the polar phase's, in meV per formula unit": {"r²SCAN+rVV10": -97.8, "r²SCAN": -92.5, "PBEsol": -90.9, "LDA": -96.2, "HSE06": -90.4, "methods_agree_on_the_sign": "yes"}, "the polar phase's gap, in eV": {"r²SCAN+rVV10": -0.77, "r²SCAN": -0.71, "PBEsol": -0.59, "LDA": -0.6, "HSE06": -0.79, "methods_agree_on_the_sign": "yes"}, "the polar phase's last filled and first empty levels, in eV": {"HSE06": [0.0, -0.8]}}, "phases": {"polar orthorhombic (Pca2₁)": {"search": "PET-MAD relaxed 171 starts, of which 165 kept this phase, and r²SCAN+rVV10 refined 18.", "r²SCAN+rVV10": {"a_b_c_A": [5.264, 5.071, 5.127], "volume_per_cation_site_A3": 34.22, "by_element": {"Sm": {"coordination": 6.8, "bond_A": 2.339, "bader_charge_e": 2.2}, "Hf": {"coordination": 6.5, "bond_A": 2.125, "bader_charge_e": 2.72}, "O": {"coordination": 3.3, "bond_A": 2.139, "bader_charge_e": -1.37}}, "mean_anion_shifts_from_fluorite_A": {"tetragonal_along_a": 0.312, "polar_along_c": 0.245, "antipolar_along_c": 0.244}, "rms_shift_from_the_pure_phase_A": 0.2}, "r²SCAN": {"a_b_c_A": [5.283, 5.084, 5.141]}, "PBEsol": {"a_b_c_A": [5.258, 5.069, 5.123]}, "LDA": {"a_b_c_A": [5.205, 5.03, 5.079]}, "gap_eV": {"r²SCAN+rVV10": 4.21, "r²SCAN": 4.27, "PBEsol": 3.79, "LDA": 3.77, "HSE06": 5.35}, "lowest_sites_found": [{"what": "anion vacancy", "bonded_sites": ["Hf", "Hf", "Sm"], "nearest_dopant_A": 2.0, "nearest_vacancy_A": 5.8}, {"what": "anion vacancy", "bonded_sites": ["Hf", "Hf", "Hf"], "nearest_dopant_A": 3.5, "nearest_vacancy_A": 5.8}]}, "monoclinic (P2₁/c)": {"search": "PET-MAD relaxed 171 starts, of which 170 kept this phase, and r²SCAN+rVV10 refined 18.", "r²SCAN+rVV10": {"a_b_c_A": [5.307, 5.154, 5.217], "angles_deg": [90.0, 90.0, 98.7], "volume_per_cation_site_A3": 35.26, "by_element": {"Sm": {"coordination": 6.7, "bond_A": 2.329, "bader_charge_e": 2.2}, "Hf": {"coordination": 6.5, "bond_A": 2.122, "bader_charge_e": 2.71}, "O": {"coordination": 3.3, "bond_A": 2.136, "bader_charge_e": -1.37}}}, "r²SCAN": {"a_b_c_A": [5.335, 5.175, 5.222], "angles_deg": [90.0, 90.0, 98.9]}, "PBEsol": {"a_b_c_A": [5.312, 5.158, 5.212], "angles_deg": [90.0, 90.0, 99.1]}, "LDA": {"a_b_c_A": [5.256, 5.111, 5.174], "angles_deg": [90.0, 90.0, 99.0]}, "gap_eV": {"r²SCAN+rVV10": 4.22, "r²SCAN": 4.26, "PBEsol": 3.73, "LDA": 3.7, "HSE06": 5.32}, "last_filled_and_first_empty_levels'_shifts_from_the_polar_phase_eV": {"HSE06": [0.0, -0.04]}, "lowest_sites_found": [{"what": "anion vacancy", "bonded_sites": ["Hf", "Hf", "Sm"], "nearest_dopant_A": 2.1, "nearest_vacancy_A": 5.5}, {"what": "anion vacancy", "bonded_sites": ["Hf", "Hf", "Hf"], "nearest_dopant_A": 3.6, "nearest_vacancy_A": 5.5}]}, "antipolar orthorhombic (Pbca)": {"search": "PET-MAD relaxed 179 starts, of which 179 kept this phase, and r²SCAN+rVV10 refined 18.", "r²SCAN+rVV10": {"a_b_c_A": [5.233, 5.067, 5.127], "volume_per_cation_site_A3": 33.99, "by_element": {"Sm": {"coordination": 7.0, "bond_A": 2.35, "bader_charge_e": 2.21}, "Hf": {"coordination": 6.5, "bond_A": 2.124, "bader_charge_e": 2.72}, "O": {"coordination": 3.3, "bond_A": 2.138, "bader_charge_e": -1.37}}}, "r²SCAN": {"a_b_c_A": [5.247, 5.082, 5.142]}, "PBEsol": {"a_b_c_A": [5.227, 5.066, 5.123]}, "LDA": {"a_b_c_A": [5.167, 5.031, 5.079]}, "gap_eV": {"r²SCAN+rVV10": 4.54, "r²SCAN": 4.58, "PBEsol": 4.01, "LDA": 3.97, "HSE06": 5.67}, "last_filled_and_first_empty_levels'_shifts_from_the_polar_phase_eV": {"HSE06": [-0.03, 0.29]}, "lowest_sites_found": [{"what": "anion vacancy", "bonded_sites": ["Hf", "Hf", "Hf"], "nearest_dopant_A": 4.2, "nearest_vacancy_A": 2.9}, {"what": "anion vacancy", "bonded_sites": ["Hf", "Hf", "Hf", "Hf"], "nearest_dopant_A": 4.5, "nearest_vacancy_A": 2.9}]}, "tetragonal (P4₂/nmc)": {"search": "PET-MAD relaxed 171 starts, of which 171 kept this phase, and r²SCAN+rVV10 refined 18.", "r²SCAN+rVV10": {"a_b_c_A": [5.115, 5.134, 5.134], "volume_per_cation_site_A3": 33.71, "by_element": {"Sm": {"coordination": 7.5, "bond_A": 2.368, "bader_charge_e": 2.21}, "Hf": {"coordination": 6.7, "bond_A": 2.139, "bader_charge_e": 2.73}, "O": {"coordination": 3.4, "bond_A": 2.158, "bader_charge_e": -1.38}}, "rms_shift_from_the_pure_phase_A": 0.33, "share_of_Hf_and_Zr_with_eight_bonds_of_those_that_vacancies_allow": 0.62}, "r²SCAN": {"a_b_c_A": [5.126, 5.156, 5.149]}, "PBEsol": {"a_b_c_A": [5.11, 5.128, 5.128]}, "LDA": {"a_b_c_A": [5.067, 5.081, 5.082]}, "gap_eV": {"r²SCAN+rVV10": 4.79, "r²SCAN": 4.78, "PBEsol": 4.24, "LDA": 4.2, "HSE06": 5.96}, "last_filled_and_first_empty_levels'_shifts_from_the_polar_phase_eV": {"HSE06": [-0.02, 0.59]}, "note": "It's nearer to the cubic phase than to the tetragonal one, and that shift is from the cubic one.", "lowest_sites_found": [{"what": "anion vacancy", "bonded_sites": ["Hf", "Hf", "Hf", "Hf"], "nearest_dopant_A": 4.2, "nearest_vacancy_A": 5.7}, {"what": "anion vacancy", "bonded_sites": ["Hf", "Hf", "Hf", "Sm"], "nearest_dopant_A": 2.2, "nearest_vacancy_A": 5.7}]}, "non-polar orthorhombic (Pbcn)": {"search": "PET-MAD relaxed 395 starts, of which 142 kept this phase, and r²SCAN+rVV10 refined 18.", "not_found": "In r²SCAN+rVV10 it relaxed to a structure nearer to the polar phase. It ended 0.21 Å rms from the pure polar phase, with 0 atoms over 0.7 Å from its sites, and 21% of the way to the tetragonal phase. That end lies at +26.3 meV per formula unit from the polar phase."}}, "r²SCAN+rVV10_structure_of_the_polar_phase": {"cell_A": [[10.528, 0.0, 0.0], [0.0, 10.143, 0.0], [0.0, 0.0, 10.253]], "fractional_positions": {"Sm": "0.0137 0.0013 0.0000; 0.2385 0.5135 0.2663; 0.4988 0.5086 0.5012; 0.4879 0.7482 0.7532", "Hf": "0.0160 0.0097 0.4939; 0.9837 0.2443 0.2473; 0.9812 0.2428 0.7514; 0.0184 0.5075 0.0016; 0.0086 0.5061 0.5067; 0.9820 0.7410 0.2493; 0.9793 0.7377 0.7478; 0.2353 0.0101 0.2516; 0.2358 0.0081 0.7385; 0.2605 0.2286 0.9812; 0.2638 0.2423 0.5002; 0.2308 0.5092 0.7525; 0.2662 0.7391 0.0016; 0.2395 0.7480 0.5160; 0.5204 0.0081 0.0011; 0.5242 0.0261 0.5149; 0.5032 0.2321 0.2522; 0.4879 0.2466 0.7580; 0.5180 0.5054 0.9939; 0.4916 0.7402 0.2322; 0.7397 0.0047 0.2505; 0.7391 0.0099 0.7506; 0.7681 0.2436 0.0019; 0.7722 0.2455 0.4970; 0.7311 0.5089 0.2495; 0.7344 0.5088 0.7480; 0.7685 0.7338 0.9938; 0.7615 0.7402 0.4960", "O": "0.1458 0.1523 0.1256; 0.1196 0.1518 0.3726; 0.1339 0.1411 0.6184; 0.1259 0.1470 0.8610; 0.0710 0.4047 0.1766; 0.1766 0.4145 0.4597; 0.0633 0.4096 0.6903; 0.1865 0.4058 0.9379; 0.1269 0.6560 0.1239; 0.1030 0.6467 0.3847; 0.1205 0.6404 0.6313; 0.1150 0.6383 0.8758; 0.0718 0.9097 0.1957; 0.1828 0.9153 0.4233; 0.0776 0.8966 0.6613; 0.1934 0.8928 0.8999; 0.3875 0.1355 0.1239; 0.3787 0.0901 0.3784; 0.3890 0.1284 0.6240; 0.3695 0.0953 0.8706; 0.3906 0.3485 0.3682; 0.3228 0.3498 0.6713; 0.4274 0.3368 0.9323; 0.3910 0.6050 0.1254; 0.3680 0.6787 0.3828; 0.3542 0.6163 0.6307; 0.3628 0.5990 0.8839; 0.3223 0.8508 0.1773; 0.3390 0.8781 0.6290; 0.4358 0.8387 0.9533; 0.6418 0.1381 0.1259; 0.6241 0.1438 0.3782; 0.6373 0.1563 0.6234; 0.6161 0.1434 0.8768; 0.5596 0.4026 0.1695; 0.6763 0.3969 0.4145; 0.5680 0.4118 0.6948; 0.6827 0.4034 0.9281; 0.6340 0.6400 0.1206; 0.6167 0.6502 0.3637; 0.6403 0.6419 0.6204; 0.6276 0.6353 0.8787; 0.5688 0.9150 0.1808; 0.6603 0.9018 0.4260; 0.5760 0.9310 0.6777; 0.6813 0.9060 0.9251; 0.8806 0.1132 0.1336; 0.8674 0.1046 0.3777; 0.8878 0.1049 0.6250; 0.8604 0.1156 0.8715; 0.8176 0.3459 0.1776; 0.9331 0.3415 0.4244; 0.8205 0.3444 0.6707; 0.9365 0.3374 0.9316; 0.8824 0.6055 0.1237; 0.8604 0.6040 0.3743; 0.8791 0.6077 0.6241; 0.8698 0.5944 0.8730; 0.8202 0.8437 0.1691; 0.9227 0.8461 0.4229; 0.8184 0.8439 0.6727; 0.9240 0.8273 0.9150"}}, "notes_on_the_results": {"doubts": ["The cell that is listed as tetragonal is so only on average. It has distorted with the cell's own period, and only 62% of the Hf and Zr that could have eight bonds keep them. An undistorted tetragonal phase would lie higher."]}, "run_times": ["one phase's search with PET-MAD, and its r²SCAN+rVV10 relaxations in our DFT code, 20 runs (94 atoms): 1,088 to 8,269 s each on 8 vCPUs (AMD EPYC, Intel Xeon).", "tighter r²SCAN+rVV10 relaxations of the phases in our DFT code, 12 runs (94 atoms): 61 to 213 s each on 8 vCPUs (AMD EPYC, AMD EPYC 9755, Intel Xeon).", "r²SCAN+rVV10 single points in our DFT code, with a search for lower electronic states and Bader charges (94 atoms): 2,892 s on 16 vCPUs (Intel Xeon).", "the phases, bands and saddle relaxed again in r²SCAN, in our DFT code, with steps from PET-MAD (94 atoms): 4,291 s on 8 vCPUs (Intel Xeon).", "tighter r²SCAN relaxations of the phases in our DFT code (94 atoms): 506 s on 8 vCPUs (Intel Xeon).", "r²SCAN single points in our DFT code, with a search for lower electronic states (94 atoms): 712 s on 8 vCPUs (Intel Xeon).", "the phases, bands and saddle relaxed again in PBEsol, in our DFT code, with steps from PET-MAD (94 atoms): 1,133 s on 8 vCPUs (AMD EPYC).", "tighter PBEsol relaxations of the phases in our DFT code (94 atoms): 289 s on 8 vCPUs (Intel Xeon).", "PBEsol single points in our DFT code, with a search for lower electronic states (94 atoms): 674 s on 16 vCPUs (Intel Xeon).", "the phases, bands and saddle relaxed again in LDA, in our DFT code, with steps from PET-MAD (94 atoms): 1,456 s on 8 vCPUs (AMD EPYC).", "tighter LDA relaxations of the phases in our DFT code (94 atoms): 256 s on 8 vCPUs (AMD EPYC).", "LDA single points in our DFT code, with a search for lower electronic states (94 atoms): 176 s on 16 vCPUs (AMD EPYC).", "HSE06 single points in our DFT code, with a search for lower electronic states, 2 runs (94 atoms): 15 to 76 s each on one H100.", "r²SCAN+rVV10 single points in our DFT code, with a search for lower electronic states, 2 runs (94 atoms): 245 to 322 s each on 16 vCPUs (AMD EPYC 9755)."]}